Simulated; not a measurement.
{"formula": "TiPO4", "space_group": "Cmcm", "property": "altermagnetism and spin splitting", "method": {"name": "r²SCAN+U (U = 1.4 eV on Ti)", "program": "dft", "known_error": "Its classing of a given order agreed with a second analysis for all 137 antiferromagnets in our tests, and r²SCAN overstated the largest splitting by 40% in the one metal that we set against photoemission (Yang et al., arXiv:2405.12575)."}, "notes": ["The splittings leave out spin–orbit coupling, and are between each band and the same band of the other spin at its k-point. A mean splitting is over a mesh of 1,009 k-points that is skewed to keep off the planes where symmetry allows no splitting. Bands are paired in order of energy, which understates a splitting where they cross.", "The remaining notes are on the crystal's structure and ground state.", "r²SCAN+U can choose the wrong magnetic order, or give one to a crystal that really has none.", "A U can give moments to a compound with one d electron that really has none, as it does the metal SrVO₃, and VO₂, whose ions really pair."], "caution": "Some of these results are doubtful; see the notes after them.", "structure": {"cell": {"a": 5.304, "b": 7.935, "c": 6.434}, "sites": [["Ti", "4a", 0, 0, 0], ["P", "4c", 0, 0.3495, 0.25], ["O", "8f", 0, 0.2423, 0.0541], ["O", "8g", 0.2411, 0.4615, 0.25]], "relaxed_in": "r²SCAN+U (U = 1.4 eV on Ti)", "starting_structure": "a calculated one from the Open Quantum Materials Database"}, "values": {"is_altermagnet": true, "largest_spin_moment_within_a_sphere_μB": 0.7, "wave_type": "d", "mean_splitting_in_the_top_1_eV_of_filled_states_eV": 0.001, "mean_splitting_in_the_bottom_1_eV_of_empty_states_eV": 0.006, "largest_splitting_in_those_filled_states_eV": 0.004, "is_clearly_below_other_sorts_of_order": false, "best_other_order_less_best_altermagnet_meV_per_magnetic_atom": -0.5}, "ground_state": {"method": "r²SCAN+U", "program": "dft", "energy_above_hull_meV_per_atom": 0, "magnetic_order": "antiferromagnetic"}, "notes_on_the_results": {"notes": ["These values belong to the calculated collinear order, which may well not be the real one, and another order would have others. With no atom moved, an order that alternates from cell to cell lies 0.5 meV per Ti lower than the order that the search found.", "In the calculated order, spins are opposed in all of the Ti–Ti pairs at 3.22 Å. The real crystal's pattern can be another.", "It is an altermagnet, of d-wave type. No translation or inversion takes one spin's atoms to the other's, but a twofold rotation does. So the two spins' bands are split, with a sign that changes across two surfaces through Γ. Of the orders that were searched, the best that isn't an altermagnet lies within 0.5 meV per Ti of it, which is too close to rank. An order that alternates from cell to cell is no altermagnet. For each of the 5 distinct ways to double the cell, the one that is most like this order was also run, with no atom moved from this order's own relaxed structure. The lowest of those, which alternates across the (110) planes, lies 0.5 meV per Ti lower. The energy that is given for the best other order counts the lowest of the doubled cells too.", "The remaining notes are on the crystal's structure and ground state.", "The crystal's relaxation began in space group P2_1/m with 24 atoms in the primitive cell, and ended within 0.03 Å of the higher symmetry of space group Cmcm."]}, "run_times": {"this_property": ["r²SCAN+U single point with band energies (12 atoms, 320 k-points, bands at 504 k-points, spin-polarised): 32 s on 16 vCPUs (Intel Xeon).", "r²SCAN+U single point, 6 runs (spin-polarised): from 7 s to 23 s (both of those: 24 atoms, 96 k-points) on 16 vCPUs, summing to 65 s.", "Together these used 26 vCPU-minutes."]}}